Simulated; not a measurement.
{"formula": "EuEr2S4", "space_group": "Pnma", "property": "effective masses", "method": {"name": "r²SCAN without spin–orbit coupling or phonons, as the bare bands' conductivity masses, averaged over each edge's carriers at 300 K", "program": "Our DFT code and BoltzTraP2 26.3.1", "known_error": "We have no test on magnets or on bands as narrow as its holes', whose masses depend strongly on the functional, and whose real carriers often hop as small polarons."}, "notes": ["A carrier's mass is the harmonic mean over directions.", "The distance to the next band is the least at one k-point, among the states within 0.1 eV of the edge.", "Spin–orbit coupling on its heavy atoms can change the masses markedly.", "Real 4f levels, which are left out, can lie within the gap, and then take the place of a band edge.", "The moments are held in their order, which a real crystal may have lost at 300 K. Another order, even of nearly the same energy, can halve or double a heavy mass.", "Values are capped at 50 mₑ. A heavier mass is only rough, and the interpolation's noise can make it far too light.", "r²SCAN puts europium's filled 4f states too high, so the holes here may be theirs where a real crystal's aren't.", "The remaining notes are on the crystal's structure and ground state.", "Er is calculated as trivalent, with its 4f electrons held in the core, so their moment and levels are left out. Its PAW file is pslibrary's, regenerated with an added f projector that was set by agreement with VASP.", "r²SCAN can make the volume of a compound of divalent Eu 5% too small.", "r²SCAN puts europium's filled 4f states too high, so the real gap may be much wider than r²SCAN's.", "r²SCAN can choose the wrong magnetic order, or give one to a crystal that really has none."], "caution": "Some of these results are doubtful; see the notes after them.", "structure": {"cell": {"a": 11.856, "b": 3.929, "c": 14.14}, "sites": [["Eu", "4c", 0.2419, 0.25, 0.1627], ["Er", "4c", 0.0658, 0.25, 0.3891], ["Er", "4c", 0.0826, 0.25, 0.9002], ["S", "4c", 0.0883, 0.25, 0.5783], ["S", "4c", 0.2936, 0.25, 0.8246], ["S", "4c", 0.3697, 0.25, 0.529], ["S", "4c", 0.4753, 0.25, 0.2844]], "relaxed_in": "r²SCAN", "starting_structure": "a calculated one from the Materials Project"}, "values": {"electron_mass_mₑ": 0.63, "electron_masses_by_direction_mₑ": {"along b": 0.36, "along c": 0.75, "along a": 1.5}, "electron_density_of_states_mass_mₑ": 0.74, "effective_density_of_conduction_states_at_300_K_per_cm3": 1.6e+19, "conduction_bottom_at": "Γ", "distance_to_the_next_conduction_band_of_its_spin_eV": 0.26, "hole_mass_mₑ": "over 50", "hole_masses_by_direction_mₑ": {"along b": "over 50", "along c": "over 50", "along a": "over 50"}, "hole_density_of_states_mass_mₑ": 40, "effective_density_of_valence_states_at_300_K_per_cm3": 6.3e+21, "valence_top_at": "Γ", "distance_to_the_next_valence_band_of_its_spin_eV": 0.0}, "ground_state": {"method": "r²SCAN", "program": "our DFT code", "energy_above_hull_meV_per_atom": 0, "magnetic_order_without_the_4f_moments_of_Er": "antiferromagnetic", "kind_of_order_is_decided_in_this_method": false}, "notes_on_the_results": {"notes": ["Holes, whose edge lies at Γ: 94 mₑ along b, 1700 along c and 3000 along a, with a harmonic mean of 260. Their density-of-states mass, with all bands and valleys, is 39.8 mₑ. Two bands of one spin meet at the edge, to within 5 meV.", "The gap of these bands, 0.18 eV, is well under HSE06's, 1.65, so their edges may be other states than the real ones, or have other shapes.", "The remaining notes are on the crystal's structure and ground state.", "The magnetic order is undecided, since the lowest states are too close to rank with confidence."]}, "run_times": {"this_property": ["Our DFT code, r²SCAN single point with band energies, 7 runs (28 atoms, 56 k-points, spin-polarised): from 36 s (bands at 1 k-point) to 8.4 min (bands at 320 k-points) on 16 vCPUs (AMD EPYC), summing to 20 min.", "BoltzTraP2, band interpolation and Boltzmann transport (28 atoms, 32 bands, 310 irreducible k-points): 20 s on 4 vCPUs (AMD EPYC).", "Together these used 5.3 vCPU-hours."]}}